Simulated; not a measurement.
{"formula": "Ce18C18Cl11", "space_group": "P-1", "property": "a calculation that gave no result", "of": {"calculation": "relaxation and ground state"}, "method": {"name": "r²SCAN", "program": "dft"}, "structure": {"cell": {"a": 6.653, "b": 7.615, "c": 18.746, "alpha": 89.15, "beta": 80.66, "gamma": 75.76}, "sites": [["Ce", "2i", 0.0018, 0.5571, 0.7267], ["Ce", "2i", 0.0912, 0.3532, 0.0605], ["Ce", "2i", 0.1291, 0.6861, 0.5096], ["Ce", "2i", 0.1741, 0.1985, 0.8461], ["Ce", "2i", 0.2591, 0.8119, 0.2909], ["Ce", "2i", 0.3085, 0.2518, 0.5996], ["Ce", "2i", 0.3672, 0.721, 0.0455], ["Ce", "2i", 0.43, 0.3791, 0.3861], ["Ce", "2i", 0.4514, 0.567, 0.8268], ["C", "2i", 0.0218, 0.5017, 0.4118], ["C", "2i", 0.0992, 0.6317, 0.3703], ["C", "2i", 0.1663, 0.5444, 0.1431], ["C", "2i", 0.1936, 0.6656, 0.1932], ["C", "2i", 0.2569, 0.3927, 0.9236], ["C", "2i", 0.2925, 0.5288, 0.9652], ["C", "2i", 0.3356, 0.329, 0.7474], ["C", "2i", 0.4124, 0.4421, 0.6967], ["C", "2i", 0.4617, 0.4343, 0.5207], ["Cl", "1a", 0, 0, 0], ["Cl", "2i", 0.0612, 0.8454, 0.8183], ["Cl", "2i", 0.1563, 0.8915, 0.6384], ["Cl", "2i", 0.2825, 0.0391, 0.4545], ["Cl", "2i", 0.3965, 0.1603, 0.2671], ["Cl", "2i", 0.4786, 0.0916, 0.0872]], "relaxed_in": null, "starting_structure": "a calculated one from the Materials Project"}, "notes_on_the_results": {"notes": ["It was stopped before it finished."]}, "run_times": {"relaxation_and_ground_state": ["The learned potential PET-MAD, first guess at the structure, which DFT may not use (47 atoms): 23 s on 4 vCPUs (Intel Xeon).", "r²SCAN single point, 124 runs: from 27 s (47 atoms, 40 k-points, light settings) to 14 min (94 atoms, 60 k-points, spin-polarised) on 16 vCPUs, summing to 8.6 h.", "r²SCAN relaxation, 10 runs: from 63 s (47 atoms, 50 k-points, 6 steps) to 23 min (47 atoms, 120 k-points, spin-polarised, 10 steps) on 16 vCPUs, summing to 2.2 h.", "r²SCAN relaxation (94 atoms, 60 k-points, spin-polarised, 2 steps): 9.2 min on 32 vCPUs (AMD EPYC).", "r²SCAN single point, with its SCF unconverged, 7 runs (47 atoms, 40 k-points, spin-polarised, light settings): 14 to 23 min each on 16 vCPUs (AMD EPYC), summing to 2.2 h.", "r²SCAN single point, 7 runs (47 atoms, 40 k-points, spin-polarised, light settings): 39 to 77 min each on 32 vCPUs, summing to 7.3 h.", "r²SCAN relaxation, with its SCF unconverged, 6 runs (47 atoms, spin-polarised): from 1.7 h (112 k-points) to 2.8 h (120 k-points) on 16 vCPUs, summing to 14 h.", "r²SCAN relaxation, out of memory, 3 runs (47 atoms, spin-polarised): from 7 s (120 k-points) to 9 s (112 k-points) on 32 vCPUs, summing to 23 s.", "Together these used 665 vCPU-hours."]}}